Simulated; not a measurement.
{"material": "amorphous Ta₃₄La₃₀Ti₂₇Si₉ oxide", "family": "optical oxide films and glasses", "design": {"base": "Ta", "second": "Ti", "second_percent": 27, "third": "Si", "third_percent": 9, "fourth": "La", "fourth_percent": 30}, "nominal_atomic_percent": {"La": 9.93, "O": 66.89, "Si": 2.98, "Ta": 11.26, "Ti": 8.94}, "method": "One cell of this glass, which learned potentials quenched from the melt and DFT then relaxed. One cell's values scatter about the glass's. Springs kept the hot anions from pairing. So fast a quench leaves more disorder than a real glass has, and the composition may really crystallise or unmix. VASP then calculated the cells in r²SCAN+rVV10 at one k-point, without spin. A cell counts as relaxed if no force is over 0.15 eV/Å. A learned potential proposes how the ions follow a strain or a field, and directions in which it slides are pinned. That can leave one cell's modulus a fifth too high. The moduli are Voigt's averages, an upper bound. Neighbours are counted within 1.32 times the cation's usual distance to its three nearest anions, and their means are over the cations. The mean bond length averages each kind of bond's median. The formation energy is from the elements' crystals and molecules, whose runs had their own cutoff and k-meshes, with no correction. The electrons' responses are plain r²SCAN's. The spectrum is of independent electrons on a finer mesh, with the empty bands raised by HSE06's shift. Tauc's line is fitted where α is 30,000 to 200,000 per cm, and no gap is given where it ends well below the cells' lowest transitions. The index is at 633 nm, from ε∞ in a finite field, with that spectrum's dispersion.", "check_against_measurements": {"summary": "Against measurements on dense films and bulk glasses of oxides and oxynitrides, this method's mean error, and its root-mean-square error in a change, were: density 1% low and 5% (45 cases); Young's modulus 18% low and 21% (29 cases); index 1% high and 3% (34 cases); dielectric constant κ 3% low and 37% (76 cases); Tauc gap 13% low and 23% (31 cases, and 1 with no value). Over amorphous materials of all sorts, they were 1% high and 2% for 50 bond lengths, and 1% high and 13% for 53 coordination numbers. No formation energy or thermal conductivity was compared.", "properties": {"density": {"bar": "met", "least_change_taken_as_resolved": "12%"}, "Young's modulus": {"bar": "missed, with an error in a change of 21% (23% among films), against a bar of 11% and 64% for predicting no change", "least_change_taken_as_resolved": "26%"}, "refractive index": {"bar": "missed, with an error in a change of 4.1% among films, against a bar of 3.5% and 19% for predicting no change", "least_change_taken_as_resolved": "7%"}, "dielectric constant κ": {"bar": "missed, with an error in a change of 37% (45% among films), against a bar of 15% and 90% for predicting no change", "least_change_taken_as_resolved": "57%"}, "Tauc gap": {"bar": "missed, with an error in a change of 23%, against a bar of 9% and 39% for predicting no change", "least_change_taken_as_resolved": "26%"}, "mean bond length": {"bar": "missed, with an error in a change of 2.7% among films, against a bar of 2% and 22% for predicting no change", "least_change_taken_as_resolved": "4%"}, "mean coordination number": {"bar": "missed, with an error in a change of 13% (15% among films), against a bar of 10% and 69% for predicting no change", "least_change_taken_as_resolved": "17%"}}}, "known_limit": "In the comparison with measurements, five of nine films with much La or Zr had a calculated κ of 1.6 to 1.8 times the measured one, though two of LaLuO₃ had a third too little. So a rise in κ that comes from adding either may not be real.", "doubts": [], "atoms_in_the_cell": {"La": 10, "O": 69, "Si": 3, "Ta": 12, "Ti": 9}, "density_g_per_cm3": 5.731, "youngs_modulus_gpa": 79.359, "mean_coordination": 5.824, "mean_bond_length_angstrom": 2.113, "formation_energy_ev_per_atom": -3.331, "static_dielectric_constant": 16.125, "refractive_index": 2.012, "tauc_gap_ev": 4.769, "bulk_modulus_gpa": 66.218, "shear_modulus_gpa": 30.517, "electronic_dielectric_constant": 3.901, "hse06_gap_between_levels_at_gamma_ev": 4.738, "failures": [], "structure_from_the_learned_potential": {"cubic_cell_side_angstrom": 11.479, "positions_angstrom": {"La": [[10.573, 6.334, 0.792], [2.565, 8.157, 1.745], [4.367, 0.657, 6.666], [5.77, 4.247, 5.073], [9.094, 2.204, 1.944], [2.983, 4.252, 2.188], [1.093, 1.987, 4.948], [1.082, 7.469, 7.78], [5.565, 1.749, 10.707], [4.152, 9.714, 9.986]], "O": [[0.678, 1.617, 0.201], [6.884, 1.85, 1.247], [9.886, 7.063, 7.439], [0.202, 0.614, 9.237], [7.322, 4.445, 6.952], [0.895, 4.419, 4.336], [8.615, 0.314, 8.933], [4.081, 0.775, 9.096], [3.01, 5.273, 9.853], [10.404, 2.723, 4.023], [4.795, 3.258, 8.937], [1.295, 9.554, 6.521], [9.952, 4.381, 2.091], [4.926, 3.115, 3.051], [7.317, 2.91, 9.318], [3.356, 8.067, 8.234], [3.502, 9.733, 3.34], [8.019, 8.509, 4.13], [7.101, 10.366, 2.25], [8.389, 11.288, 4.847], [3.582, 4.78, 4.615], [8.241, 9.259, 7.236], [8.415, 6.664, 0.033], [7.471, 2.156, 3.856], [6.71, 0.009, 7.048], [4.175, 9.811, 6.04], [2.062, 2.836, 9.028], [4.314, 5.89, 1.063], [10.575, 11.021, 11.368], [4.329, 9.549, 0.838], [1.395, 5.537, 0.614], [3.337, 2.539, 0.29], [5.715, 9.142, 8.11], [0.438, 6.813, 5.495], [10.122, 9.093, 2.802], [4.814, 5.135, 7.435], [8.701, 1.999, 6.924], [7.702, 6.174, 8.602], [2.802, 7.467, 10.902], [2.173, 6.411, 3.171], [1.321, 10.909, 1.877], [9.804, 11.453, 2.404], [2.145, 0.016, 7.848], [2.497, 11.393, 10.912], [5.953, 2.17, 5.973], [5.967, 5.348, 10.191], [7.989, 8.879, 9.78], [11.291, 0.538, 6.301], [2.468, 0.107, 5.029], [5.76, 7.214, 5.775], [5.452, 8.284, 2.872], [4.365, 0.51, 1.564], [9.806, 2.03, 10.554], [1.988, 2.058, 2.67], [5.431, 0.153, 3.831], [3.026, 7.636, 5.569], [2.084, 5.323, 7.027], [3.096, 2.778, 6.538], [5.56, 7.783, 10.692], [6.926, 5.731, 3.596], [9.766, 4.037, 8.351], [9.498, 5.058, 5.472], [10.787, 9.418, 8.059], [10.181, 8.858, 5.541], [0.481, 6.475, 9.854], [10.649, 6.509, 3.2], [6.194, 10.99, 10.0], [1.127, 8.924, 3.804], [0.266, 8.502, 0.871]], "Si": [[11.036, 0.976, 10.691], [1.823, 6.121, 10.644], [9.697, 8.68, 7.087]], "Ta": [[11.171, 10.194, 1.479], [10.53, 4.603, 3.93], [7.354, 10.433, 8.57], [2.46, 1.105, 1.083], [3.156, 3.979, 7.968], [5.074, 10.282, 2.418], [7.327, 7.214, 10.167], [8.581, 10.229, 3.389], [2.236, 5.998, 5.003], [2.477, 9.735, 5.045], [8.981, 5.301, 7.325], [6.528, 7.428, 4.085]], "Ti": [[4.464, 6.251, 10.871], [2.274, 1.026, 9.383], [7.547, 1.256, 5.811], [6.147, 4.473, 8.526], [5.951, 1.697, 2.858], [0.351, 10.989, 7.549], [4.616, 8.269, 6.964], [11.12, 7.964, 4.277], [8.857, 2.192, 8.816]]}}, "structure_relaxed_by_dft": {"cubic_cell_side_angstrom": 11.449, "positions_angstrom": {"La": [[10.529, 6.35, 0.823], [2.603, 8.107, 1.746], [4.356, 0.674, 6.645], [5.765, 4.251, 5.054], [9.12, 2.162, 1.885], [2.99, 4.253, 2.191], [1.08, 1.969, 4.927], [1.065, 7.474, 7.77], [5.554, 1.739, 10.684], [4.105, 9.707, 9.942]], "O": [[0.639, 1.616, 0.254], [6.89, 1.827, 1.222], [9.835, 7.048, 7.364], [0.191, 0.624, 9.223], [7.282, 4.452, 6.944], [0.862, 4.411, 4.398], [8.631, 0.297, 8.891], [4.066, 0.745, 9.064], [2.98, 5.269, 9.823], [10.415, 2.667, 3.957], [4.792, 3.23, 8.866], [1.3, 9.559, 6.52], [9.915, 4.353, 2.052], [4.961, 3.144, 3.008], [7.311, 2.903, 9.3], [3.329, 8.078, 8.208], [3.532, 9.69, 3.345], [8.031, 8.426, 4.123], [7.123, 10.311, 2.245], [8.353, 11.212, 4.864], [3.574, 4.77, 4.604], [8.194, 9.243, 7.206], [8.348, 6.671, 0.116], [7.503, 2.143, 3.818], [6.681, 0.038, 7.065], [4.178, 9.788, 6.042], [2.024, 2.86, 9.018], [4.26, 5.948, 1.076], [10.554, 10.962, 11.352], [4.306, 9.542, 0.813], [1.384, 5.524, 0.628], [3.327, 2.548, 0.279], [5.703, 9.117, 8.09], [0.434, 6.843, 5.497], [10.096, 8.996, 2.734], [4.79, 5.197, 7.483], [8.665, 1.998, 6.906], [7.729, 6.099, 8.65], [2.759, 7.464, 10.85], [2.131, 6.384, 3.178], [1.375, 10.887, 1.883], [9.845, 11.388, 2.465], [2.113, 0.098, 7.781], [2.448, 11.381, 10.865], [5.944, 2.155, 5.891], [5.936, 5.333, 10.208], [7.969, 8.843, 9.761], [11.219, 0.538, 6.275], [2.481, 0.109, 5.0], [5.741, 7.166, 5.73], [5.449, 8.256, 2.822], [4.344, 0.508, 1.547], [9.751, 1.998, 10.567], [1.992, 2.079, 2.668], [5.432, 0.166, 3.796], [3.002, 7.628, 5.552], [2.07, 5.333, 7.019], [3.087, 2.8, 6.527], [5.519, 7.781, 10.64], [6.906, 5.678, 3.542], [9.784, 3.992, 8.314], [9.44, 5.0, 5.443], [10.743, 9.391, 8.032], [10.142, 8.901, 5.494], [0.434, 6.458, 9.835], [10.639, 6.457, 3.219], [6.182, 10.965, 10.002], [1.109, 8.941, 3.786], [0.326, 8.469, 0.866]], "Si": [[11.001, 0.959, 10.683], [1.785, 6.107, 10.619], [9.653, 8.671, 7.04]], "Ta": [[11.188, 10.153, 1.492], [10.476, 4.561, 3.907], [7.338, 10.403, 8.569], [2.459, 1.097, 1.093], [3.149, 3.99, 7.967], [5.084, 10.252, 2.398], [7.296, 7.183, 10.177], [8.589, 10.153, 3.401], [2.208, 5.968, 5.017], [2.485, 9.698, 5.033], [8.969, 5.268, 7.307], [6.515, 7.379, 4.041]], "Ti": [[4.433, 6.262, 10.839], [2.262, 1.055, 9.342], [7.532, 1.221, 5.793], [6.137, 4.487, 8.517], [5.985, 1.711, 2.846], [0.33, 10.973, 7.524], [4.614, 8.234, 6.948], [11.084, 7.955, 4.255], [8.85, 2.188, 8.791]]}}, "run_times": ["melt and quench on the learned potential PET-MAD-S 1.6 (with VASP's single points, to correct its pressure), 6 runs (97 to 103 atoms): 4,787 to 5,941 s each on 4 vCPUs (Intel Xeon).", "r²SCAN+rVV10 relaxation in VASP, 6 runs (97 to 103 atoms): 478 to 2,259 s each on 16 vCPUs (AMD EPYC, Intel Xeon).", "r²SCAN response to a field in VASP, 4 runs (97 to 103 atoms): 1,527 to 3,939 s each on 16 vCPUs (AMD EPYC, Intel Xeon).", "a step, with no result: 5,561 s on 16 vCPUs (AMD EPYC).", "r²SCAN+rVV10 force constants in VASP, 4 runs (97 to 103 atoms): 894 to 1,994 s each on 16 vCPUs (AMD EPYC, Intel Xeon).", "r²SCAN+rVV10 elastic constants in VASP, 6 runs (97 to 103 atoms): 1,249 to 3,313 s each on 16 vCPUs (AMD EPYC, Intel Xeon).", "HSE06 levels in VASP, 4 runs (97 to 103 atoms): 391 to 856 s each on 16 vCPUs (AMD EPYC, Intel Xeon).", "r²SCAN optical spectrum in VASP, 4 runs (97 to 103 atoms): 779 to 1,464 s each on 16 vCPUs (AMD EPYC)."]}